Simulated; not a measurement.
{"formula": "P4S6", "space_group": "P2_1/c", "property": "relaxed structure and formation energy", "method": {"name": "r²SCAN+rVV10", "program": "dft", "known_error": "On crystals of molecules or chains in our tests, it missed measured formation enthalpies by 0.07 eV per atom and volumes by 3% on average. Its competing phases and elements may have used any of our builds. Put on one zero, their energies agreed within 0.13 meV per atom in nine of ten, but about one magnetic run in fifty ended in another state."}, "notes": ["A learned potential took the relaxation's first steps, and DFT finished it. No distortion of lower symmetry was looked for, except any that an order of spins or orbitals brings, so the crystal may be unstable against one.", "The hull is built from a list of measured and predicted phases of these elements, in the same method. Most of those were relaxed by a learned potential and then loosely by DFT, which in a few left the potential's cell as it was.", "The cohesive energy is relative to free atoms, and not to free molecules.", "A label such as P1 counts that element's sites, in the structure's order.", "The relaxed crystal is itself among the listed phases, one from the Materials Project.", "In a crystal of molecules, the gap in r²SCAN+rVV10 was typically 35 to 45% narrower than by G₀W₀ in our tests."], "structure": {"cell": {"a": 6.992, "b": 11.993, "c": 11.524, "beta": 103.84}, "sites": [["P", "4e", 0.1704, 0.0466, 0.257], ["P", "4e", 0.2321, 0.1117, 0.8532], ["P", "4e", 0.2691, 0.5624, 0.4445], ["P", "4e", 0.2805, 0.582, 0.1603], ["S", "4e", 0.0239, 0.107, 0.3898], ["S", "4e", 0.0253, 0.1245, 0.0962], ["S", "4e", 0.076, 0.6184, 0.7179], ["S", "4e", 0.3478, 0.0872, 0.7007], ["S", "4e", 0.3865, 0.6427, 0.0341], ["S", "4e", 0.4036, 0.6541, 0.3287]], "relaxed_in": "r²SCAN+rVV10", "before_relaxation": {"source": "a calculated one from the Materials Project", "space_group": "P2_1/c", "cell": {"a": 7.164, "b": 12.468, "c": 11.831, "beta": 102.96}, "sites": [["P", "4e", 0.1618, 0.0468, 0.2546], ["P", "4e", 0.2291, 0.1037, 0.849], ["P", "4e", 0.2616, 0.5629, 0.4388], ["P", "4e", 0.2793, 0.5843, 0.164], ["S", "4e", 0.017, 0.1063, 0.383], ["S", "4e", 0.025, 0.1199, 0.0981], ["S", "4e", 0.0692, 0.6116, 0.718], ["S", "4e", 0.3456, 0.0779, 0.7022], ["S", "4e", 0.385, 0.6428, 0.0421], ["S", "4e", 0.3931, 0.6531, 0.3274]]}}, "values": {"formation_energy_eV_per_atom": -0.202, "energy_above_hull_meV_per_atom": 10, "cohesive_energy_eV_per_atom": 3.47, "band_gap_eV": 2.34, "gap_is_direct": false, "least_direct_gap_eV": 2.42, "density_g_per_cm3": 2.24, "volume_Å3_per_atom": 23.46, "magnetic_order": "none", "dimensions_of_bonding": 0, "is_polar": false, "nearest_neighbours_Å": {"P–S": 1.93}, "neighbours": {"P1": "3 S (1 at 2.10, 1 at 2.11 and 1 at 2.16 Å)", "P2 and P3": "2 S at 2.12 to 2.13 Å and 1 P at 2.32 Å", "P4": "4 S (1 at 1.93, 1 at 2.09 and 2 at 2.11 Å)", "S1, S2, S3, S4 and S6": "2 P at 2.09 to 2.16 Å (102 to 112° apart)", "S5": "1 P at 1.93 Å"}, "lowest_mixture_of_other_formulas": [{"formula": "P4S7", "space_group": "P2_1/c", "share_of_atoms": 0.733, "formation_energy_eV_per_atom": -0.223, "structure_is_from": "the Materials Project"}, {"formula": "PS", "space_group": "P2_1/c", "share_of_atoms": 0.267, "formation_energy_eV_per_atom": -0.182, "structure_is_by_analogy": true}], "energy_above_that_mixture_meV_per_atom": 10}, "measured": ["Measured on P2S3 (phase not stated): formation enthalpy -19.2 kcal/mol (298 K).", "Measured on P2S3 (phase not stated): formation enthalpy -19.2 kcal/mol (relative to white phosphorus)."], "notes_on_the_results": {"notes": ["Through its 3 S, P1 shares corners with 3 P (P–S–P 106 to 112°). Through their 2 S, P2 and P3 each share corners with 2 P (P–S–P 102 to 107°). Through its 4 S, P4 shares corners with 3 P (P–S–P 102 to 112°).", "The strongest bonds, judged by their lengths, form separate P₄S₆ groups, and the shortest contact between those is S–S at 3.42 Å.", "The formation energy is relative to black P (measured enthalpies usually start from red P or else from white P, which lies higher) and orthorhombic S₈.", "The PS in the mixture lies 24 meV per atom below a measured form, which is in space group C2/c (COD 2106562).", "Another structure of this formula, one from the Materials Project in space group P2_1/m, made of separate P₄S₆ molecules whose atoms are bonded differently, lies 6 meV per atom above the crystal.", "No moments survive from a start with parallel spins.", "The band gap is indirect, from the zone-boundary point k = (0.5, 0, 0) to Γ. The least direct gap lies at the zone-boundary point k = (0.5, 0, 0). Here k is in the reciprocal axes of the conventional cell."]}, "run_times": {"relaxation_and_ground_state": ["The learned potential PET-MAD, first guess at the structure, which DFT may not use (40 atoms): 20 s on 4 vCPUs (AMD EPYC).", "r²SCAN+rVV10 single point (40 atoms, 12 k-points, spin-polarised): 28 s on 4 vCPUs (AMD EPYC 9R45).", "r²SCAN+rVV10 relaxation, 2 runs (40 atoms): 26 s (48 k-points, 2 steps) and 27 s (12 k-points, 10 steps) on 16 vCPUs (AMD EPYC).", "r²SCAN+rVV10 single point with band energies (40 atoms, 12 k-points, bands at 54 k-points): 3 s on one H100 GPU.", "r²SCAN+rVV10 single point with band energies (40 atoms, 12 k-points, bands at 43 k-points): 18 s on 16 vCPUs (AMD EPYC 9R45).", "r²SCAN+rVV10 single point with band energies (40 atoms, 12 k-points, bands at 8 k-points): 44 s on 4 vCPUs (Intel Xeon Platinum 8259CL).", "Together these used 25 vCPU-minutes and 3 s of an H100."]}}